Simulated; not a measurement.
{"formula": "Zn2InGaO5", "space_group": "P6_3/mmc", "property": "lattice thermal conductivity", "of": {"temperature_K": 600}, "method": {"name": "the phonons' Boltzmann equation with three-phonon, four-phonon and isotope scattering, and wave-like tunnelling between branches, on forces from r²SCAN", "program": "The DFT code, phono3py 4.13 and FourPhonon 1.3, with our own scripts for the force constants", "known_error": "In our test of r²SCAN near 300 K on 44 crystals that are bonded in three dimensions, it lay typically 13% above single crystals' measured values and 50% above polycrystals', and one in ten was off by a factor of 2."}, "notes": ["The crystal is taken as perfectly ordered, and any mixing of its elements on one kind of site, as in a solid solution, would usually lower the conductivity, and greatly if their masses differ widely.", "The conductivity is a mean over directions, for the perfect lattice as it is at 0 K, whether or not that survives to this temperature.", "The force constants were fitted to the forces in 52 randomly displaced supercells, with Born charges found by perturbation theory with r²SCAN.", "The strongest bonds set the cubic forces' share, which says little of a loosely held atom.", "The carriers' medians are weighted by the heat that each mode carries, and that of the free path needn't be the product of the other two. These medians follow whichever modes still carry the heat, so more scattering can raise them.", "Branches are counted from the lowest at each wavevector.", "The phonons' mesh has 363 wavevectors, and a listed mode's share of the heat is that of all its equivalent wavevectors together. The modes nearest Γ also stand for the longer waves that the mesh misses, so their shares, and those of the lowest frequencies, depend on the mesh.", "Tunnelling between branches is in the conductivity, and is left out of the shares of the heat and of the medians.", "The grains' walls are taken to scatter every phonon. The values by axis within one grain have the bulk crystal's tunnelling.", "An element's sites are numbered in the order in which the structure lists them.", "Wavevectors q are in the reciprocal axes of the conventional cell.", "The remaining notes are on the crystal's structure and ground state.", "The gap of an oxide of Zn, Cd, In or tetravalent Sn in r²SCAN is often half the real one."], "structure": {"cell": {"a": 3.3, "c": 22.372}, "sites": [["Zn", "4f", "1/3", "2/3", 0.1357], ["In", "2a", 0, 0, 0], ["Ga", "2b", 0, 0, 0.25], ["O", "2c", "1/3", "2/3", 0.25], ["O", "4e", 0, 0, 0.1623], ["O", "4f", "1/3", "2/3", 0.0482]], "relaxed_in": "r²SCAN", "starting_structure": "a calculated one from the Materials Project"}, "values": {"conductivity_W_per_m_K": 10, "conductivity_by_axis_W_per_m_K": {"a": 12, "b": 12, "c": 7.0}, "isotopically_pure_conductivity_W_per_m_K": 10, "conductivity_in_100_nm_grains_W_per_m_K": 6.4, "conductivity_by_axis_within_one_100_nm_grain_W_per_m_K": {"a": 8.1, "b": 8.1, "c": 3.1}, "frequency_below_which_heat_is_carried_in_100_nm_grains_cm-1": {"50%": 97, "90%": 214}, "percent_of_heat_by_the_lowest_three_branches_in_100_nm_grains": 30, "lattice_thermal_diffusivity_mm2_per_s": 3.1, "isochoric_heat_capacity_MJ_per_m3_K": 3.3, "heat_carriers": {"median_free_path_nm": 47, "median_speed_km_per_s": 2.8, "median_lifetime_ps": 15, "percent_of_heat_capacity_that_carries_half_the_heat": 0.88}, "frequency_below_which_heat_is_carried_cm-1": {"50%": 71, "90%": 176}, "percent_of_heat_by_frequency_cm-1": {"0 to 25": 6, "25 to 50": 23, "50 to 75": 25, "75 to 100": 13, "100 to 125": 11, "125 to 150": 7, "150 to 175": 3, "175 to 200": 3, "200 to 225": 2, "225 to 250": 1, "over 250": 4}, "percent_of_heat_by_branch": {"1": 17, "2": 14, "3": 10, "4": 7, "5": 6, "6": 2, "7 to 54": 44}, "modes_that_carry_the_most_heat": [{"branch": 7, "at": "q = (1/11, 0, 0)", "equivalent_wavevectors": 6, "frequency_cm-1": 67, "speed_km_per_s": 6.1, "lifetime_ps": 22, "percent_of_heat": 6.1}, {"branch": 8, "at": "q = (1/11, 0, 1/3)", "equivalent_wavevectors": 12, "frequency_cm-1": 73, "speed_km_per_s": 5.3, "lifetime_ps": 18, "percent_of_heat": 6.0}, {"branch": 1, "at": "q = (1/11, 0, 1/3)", "equivalent_wavevectors": 12, "frequency_cm-1": 33, "speed_km_per_s": 2.7, "lifetime_ps": 55, "percent_of_heat": 5.0}, {"branch": 2, "at": "q = (1/11, 0, 1/3)", "equivalent_wavevectors": 12, "frequency_cm-1": 36, "speed_km_per_s": 3.1, "lifetime_ps": 35, "percent_of_heat": 4.2}, {"branch": 1, "at": "q = (1/11, 0, 0)", "equivalent_wavevectors": 6, "frequency_cm-1": 30, "speed_km_per_s": 2.7, "lifetime_ps": 66, "percent_of_heat": 3.6}, {"branch": 2, "at": "q = (1/11, 0, 0)", "equivalent_wavevectors": 6, "frequency_cm-1": 31, "speed_km_per_s": 3.1, "lifetime_ps": 47, "percent_of_heat": 3.4}, {"branch": 1, "at": "q = (0, 0, 1/3)", "equivalent_wavevectors": 2, "frequency_cm-1": 14, "speed_km_per_s": 2.9, "lifetime_ps": 400, "percent_of_heat": 3.2}, {"branch": 2, "at": "q = (0, 0, 1/3)", "equivalent_wavevectors": 2, "frequency_cm-1": 14, "speed_km_per_s": 2.9, "lifetime_ps": 400, "percent_of_heat": 3.2}], "heat_capacity_weighted_anharmonic_linewidth_percent_of_frequency": 3.0, "cubic_forces_at_classical_thermal_displacements_percent_of_harmonic": 24, "four_phonon_percent_of_heat_carrying_phonons_scattering": 12, "tunnelling_percent_of_conductivity": 4}, "ground_state": {"method": "r²SCAN", "program": "dft", "energy_above_hull_meV_per_atom": 16, "magnetic_order": "none"}, "notes_on_the_results": {"notes": ["The conductivity would be 14% higher without four-phonon scattering, and 1% lower in the relaxation-time approximation.", "Our own correction for the longest sound waves, which phono3py's mesh samples poorly, gives 11% of the conductivity.", "Tunnelling isn't calculated again for the mean values without four-phonon scattering, with one isotope of each element and in grains, but is held at 0.40 W/(m K).", "By the fitted force constants, the lowest optical mode at Γ is 38 cm⁻¹, moving the atoms mostly perpendicular to c, with 51% of its kinetic energy on Zn, 30% on Ga and 19% on O (12% on O2); and the lowest mode of the waves that double the cell, at A, is 21 cm⁻¹, moving the atoms mostly perpendicular to c, with 34% of its kinetic energy on Zn, 28% on In, 20% on O and 18% on Ga. Under 40 cm⁻¹ the fit can be off by tens of cm⁻¹, and can hide a weak instability.", "A separate calculation of its harmonic spectrum, by frozen waves, found no imaginary mode at its own wavevectors."]}, "run_times": {"this_property": ["Drawing of randomly displaced supercells: 2 s on 4 vCPUs (AMD EPYC).", "r²SCAN single point, 56 runs: from 7 s (54 atoms, 9 k-points) to 46 s (90 atoms, 10 k-points) on 16 vCPUs, summing to 16 min.", "r²SCAN DFPT permittivity and Born charges with their ground state (18 atoms, 128 k-points, further k-points of its own for the field's response): 34 s on 16 vCPUs (AMD EPYC).", "phono3py and FourPhonon, phonon Boltzmann transport with three-phonon scattering and randomly sampled four-phonon processes, after a fit of force constants to given forces (18 atoms, 363 three-phonon q-points): 2.9 min on 16 vCPUs (AMD EPYC).", "Together these used 5.3 vCPU-hours."]}}